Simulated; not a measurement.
{"formula": "RhPdPt14", "space_group": "Amm2", "property": "plasma frequency and Fermi velocity", "method": {"name": "r²SCAN", "program": "The DFT code and BoltzTraP2 26.3.1", "known_error": "In our tests on 28 metals, its plasma frequencies missed the measured ones by 13% in the median and were mostly too high, most of all in the magnets Fe and FeSn, at 1.7 and 2.6 times the measured."}, "notes": ["These are the figures of the magnetic order that is given, and can change much with that order.", "The remaining notes are on the crystal's structure and ground state.", "The magnetic orders were compared without spin–orbit coupling, which is strong on Rh, and can change which is lowest.", "r²SCAN can give a metal moments that are too large, or that the real one lacks, and can choose the wrong order."], "caution": "Some of these results are doubtful; see the notes after them.", "values": {"plasma_frequency_eV": null, "rms_fermi_velocity_1e5_m_per_s": null, "resistivity_times_mean_free_path_1e-16_ohm_m2": null, "spin_polarisation_of_current_percent": null}, "structure": {"cell": {"a": 9.218, "b": 5.527, "c": 9.585}, "sites": [["Rh", "2a", 0, 0, 0], ["Pd", "2a", 0, 0, 0.4995], ["Pt", "2b", 0.5, 0, 0.1668], ["Pt", "2b", 0.5, 0, 0.6671], ["Pt", "4c", 0.2461, 0, 0.8343], ["Pt", "4c", 0.2494, 0, 0.3337], ["Pt", "4d", 0, 0.2499, 0.2494], ["Pt", "4e", 0.5, 0.2498, 0.917], ["Pt", "8f", 0.2472, 0.2492, 0.0834]], "relaxed_in": "r²SCAN", "starting_structure": "a calculated one from the Alexandria database"}, "ground_state": {"method": "r²SCAN", "program": "dft", "energy_above_hull_meV_per_atom": 41, "magnetic_order": "ferromagnetic"}, "notes_on_the_results": {"notes": ["The sums over the Fermi surface are at 300 K, without spin–orbit coupling. The plasma frequency is Drude's, unscreened. All electrons are taken to have one mean free path λ, which isn't calculated. Correlations that make electrons heavier are left out. The figures below failed a check, so they are only a guide, and aren't given as values.", "The plasma frequency is 5.69 eV along b, 5.56 along c and 3.92 along a, with a root mean square of 5.12. The root-mean-square velocity is 3.13 × 10⁵ m/s.", "The resistivity times λ is 5.80 × 10⁻¹⁶ Ω m² along b, 6.03 along c and 10.1 along a, with a harmonic mean of 6.86.", "The mean plasma frequency is 3.85 eV for the majority spin and 3.38 eV for the minority spin, which add in squares. In these sums the two spins have 0.74 and 0.82 states per eV and atom, with root-mean-square velocities of 3.42 and 2.85 × 10⁵ m/s. With one relaxation time, the current's spin polarisation is 13%, in favour of the majority spin.", "These figures aren't quite converged: between the two densest k-meshes that gave a result, the lowest, the middle and the highest plasma frequency differ by 0.15, 0.14 and 0.18 eV, and their root mean square by 3%.", "These figures fail our check of the slopes at some points, where the interpolated ones are about 10% too shallow."]}, "run_times": {"this_property": ["r²SCAN single point with band energies, 118 runs (16 atoms, 960 k-points, spin-polarised): from 2.5 min (bands at 160 k-points) to 12 min (bands at 259 k-points) on 16 vCPUs, summing to 8.9 h.", "BoltzTraP2, band interpolation and Boltzmann transport, 5 runs (16 atoms): from 19 s (54 bands, 65 irreducible k-points) to 72 s (55 bands, 2,778 irreducible k-points) on 4 vCPUs (AMD EPYC), summing to 2.8 min.", "BoltzTraP2, band interpolation and Boltzmann transport (16 atoms, 55 bands, 7,515 irreducible k-points): 3.6 min on 32 vCPUs (AMD EPYC).", "Together these used 144 vCPU-hours."]}}